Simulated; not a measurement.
{"formula": "Cu2Zn3(SO4)2(OH)6·4H2O", "space_group": "P-1", "property": "effective masses", "method": {"name": "r²SCAN without spin–orbit coupling or phonons, as the bare bands' conductivity masses, averaged over each edge's carriers at 300 K", "program": "The DFT code and BoltzTraP2 26.3.1", "known_error": "We have no test on magnets or on bands as narrow as its electrons' and holes', whose masses depend strongly on the functional, and whose real carriers often hop as small polarons."}, "notes": ["A carrier's mass is the harmonic mean over directions.", "The distance to the next band is the least at one k-point, among the states within 0.1 eV of the edge.", "A density-of-states mass is that of one band with both spins which would hold as many carriers.", "The moments are held in their order, which a real crystal may have lost at 300 K. Another order, even of nearly the same energy, can halve or double a heavy mass.", "Values are capped at 50 mₑ. A heavier mass is only rough, and the interpolation's noise can make it far too light.", "Coordinates of k are in the reciprocal axes of the conventional cell.", "The remaining notes are on the crystal's structure and ground state.", "r²SCAN can choose the wrong magnetic order, or give one to a crystal that really has none."], "caution": "Some of these results are doubtful; see the notes after them.", "structure": {"cell": {"a": 5.387, "b": 6.344, "c": 10.511, "alpha": 94.97, "beta": 88.8, "gamma": 90.39}, "sites": [["Cu", "1a", 0, 0, 0], ["Cu", "1c", 0, 0.5, 0], ["Zn", "1b", 0, 0, 0.5], ["Zn", "2i", 0.49, 0.7498, 0.0037], ["H", "2i", 0.1041, 0.7879, 0.1792], ["H", "2i", 0.1827, 0.3347, 0.6362], ["H", "2i", 0.2177, 0.6468, 0.4351], ["H", "2i", 0.3257, 0.4977, 0.8219], ["H", "2i", 0.3095, 0.9899, 0.8191], ["H", "2i", 0.345, 0.73, 0.5657], ["H", "2i", 0.4142, 0.1994, 0.5861], ["S", "2i", 0.2319, 0.2971, 0.2807], ["O", "2i", 0.0707, 0.4715, 0.3353], ["O", "2i", 0.1344, 0.7658, 0.0881], ["O", "2i", 0.1511, 0.0942, 0.3283], ["O", "2i", 0.21, 0.2762, 0.1387], ["O", "2i", 0.2419, 0.1904, 0.618], ["O", "2i", 0.2834, 0.7746, 0.4842], ["O", "2i", 0.3203, 0.4839, 0.9129], ["O", "2i", 0.3219, 0.997, 0.9109], ["O", "2i", 0.4931, 0.3457, 0.3129]], "relaxed_in": "r²SCAN", "starting_structure": "a measured one from the Crystallography Open Database"}, "values": {"electron_mass_mₑ": 49, "electron_masses_by_direction_mₑ": {"along b": 17, "along a": "over 50", "normal to the ab plane": "over 50"}, "electron_density_of_states_mass_mₑ": 17, "effective_density_of_conduction_states_at_300_K_per_cm3": 1.8e+21, "conduction_bottom_at": "zone-boundary point k = (0, 0.5, 0)", "distance_to_the_next_conduction_band_of_its_spin_eV": 1.77, "distance_to_the_conduction_bottom_of_the_other_spin_eV": 0.01, "hole_mass_mₑ": 5.7, "hole_masses_by_direction_mₑ": {"at 3° from [1−10]": 2.6, "at 13° from [110]": 7.4, "normal to the ab plane": "over 50"}, "hole_density_of_states_mass_mₑ": 4.1, "effective_density_of_valence_states_at_300_K_per_cm3": 2.1e+20, "valence_top_at": "zone-boundary point k = (0, 0, 0.5)", "distance_to_the_next_valence_band_of_its_spin_eV": 0.06, "distance_to_the_valence_top_of_the_other_spin_eV": 0.07}, "ground_state": {"method": "r²SCAN", "program": "dft", "energy_above_hull_meV_per_atom": 2, "magnetic_order": "ferrimagnetic"}, "notes_on_the_results": {"notes": ["Electrons, whose edge lies at the zone-boundary point k = (0, 0.5, 0): 17.3 mₑ along b, 310 along a and 21000 normal to the ab plane, with a harmonic mean of 49.1. Their density-of-states mass, that of one band with both spins which would hold as many carriers as all their valleys do, is 17.0 mₑ. At the edge's own wavevector, the next band of its spin lies 3.34 eV higher. Among the states within 0.1 eV of the edge, that vertical distance falls to about 1.77 eV. The other spin's edge lies about 0.01 eV higher.", "Holes, whose edge lies at the zone-boundary point k = (0, 0, 0.5): 2.57 mₑ at 3° from [1−10], 7.44 at 13° from [110] and 390 normal to the ab plane, with a harmonic mean of 5.71. Their density-of-states mass, that of one band with both spins which would hold as many carriers as all their valleys do, is 4.14 mₑ. At the edge's own wavevector, the next band of its spin lies 0.22 eV lower. Among the states within 0.1 eV of the edge, that vertical distance falls to about 0.06 eV. The other spin's edge lies about 0.07 eV lower.", "HSE06 puts the conduction bottom at zone-boundary point k = (0.5, −0.5, 0), so the electrons' masses may differ from these.", "The gap of these bands, 1.88 eV, is well under HSE06's, 4.52, but HSE06 can overstate the gaps of such compounds, so either may be the nearer.", "The remaining notes are on the crystal's structure and ground state.", "Its opposed Cu moments are equal, as in an antiferromagnet, and it counts as ferrimagnetic only because no symmetry relates their sites.", "Without a U, the gap in r²SCAN of a compound with moments on an open d shell can be several times too narrow."]}, "run_times": {"this_property": ["r²SCAN single point with band energies, 6 runs (39 atoms, 120 k-points, spin-polarised): from 29 s (bands at 1 k-point) to 97 s (bands at 320 k-points) on 16 vCPUs (AMD EPYC), summing to 6.2 min.", "BoltzTraP2, band interpolation and Boltzmann transport (39 atoms, 8 bands, 387 irreducible k-points): 6 s on 4 vCPUs (Intel Xeon).", "Together these used 99 vCPU-minutes."]}}